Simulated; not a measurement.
{"formula": "LaPd2Sb2", "space_group": "P4/nmm", "property": "phonon spectrum", "method": {"name": "harmonic phonons by finite displacements in r²SCAN", "program": "Our DFT code for the forces and phonopy 4.13 for the interpolation, with our own scripts for the force constants and sums", "known_error": "In our tests of r²SCAN, 11 of 136 crystals with a measured structure had an imaginary mode, and in 7 crystals whose lowest mode was at 20i to 73i cm⁻¹, VASP's lay within 9 cm⁻¹ of it."}, "notes": ["The force constants are from frozen waves at 6 distinct wavevectors, on a superlattice that is at least 9 Å across. The softest waves were calculated again with more k-points.", "The electrons are smeared by 0.15 eV, which weakens any anomaly that comes from the Fermi surface.", "The zone's boundary is listed only where a wave doubles the cell.", "In a metal an imaginary mode can depend on the functional: in our test on a compound without moments, one of about 70i cm⁻¹ in r²SCAN was a real 75 in PBEsol.", "The k-points can move a metal's low modes far: in our tests a denser mesh raised one by half in one metal, and made a large imaginary one real in another.", "The dispersion's lines are in the reciprocal axes of the conventional cell, and run from Γ up to the wave that doubles the primitive cell. A point with * is interpolated, which is least sure for the lowest branches, and can make a real mode imaginary. On a superlattice under 10 Å across, a low mode with * can be off by half or more, as one was in our test of HfVGe.", "A negative frequency is an imaginary one.", "The values leave out spin–orbit coupling."], "caution": "Some of these results are doubtful; see the notes after them.", "values": {"has_imaginary_modes": true, "most_imaginary_frequency_cm-1": -27, "most_imaginary_at": "Z", "highest_frequency_cm-1": 202, "optical_frequencies_at_gamma_cm-1": [-24, -24, 48, 48, 68, 68, 79, 79, 80, 85, 85, 87, 99, 110, 114, 120, 154, 154, 157, 159, 159, 167, 167, 183, 183, 196, 201], "frequencies_at_zone_boundary_cm-1": {"Z": [-27, -27, 30, 30, 36, 36, 55, 63, 68, 68, 78, 78, 82, 85, 85, 95, 100, 113, 134, 154, 154, 158, 158, 158, 167, 167, 183, 183, 198, 198], "R": [33, 33, 48, 48, 56, 56, 74, 74, 78, 78, 80, 80, 92, 92, 98, 98, 117, 117, 150, 150, 154, 154, 161, 161, 163, 163, 174, 174, 200, 200], "X": [34, 34, 52, 52, 56, 56, 66, 66, 77, 77, 80, 80, 93, 93, 99, 99, 116, 116, 149, 149, 154, 154, 161, 161, 164, 164, 174, 174, 200, 200], "M": [48, 48, 49, 49, 65, 65, 77, 77, 84, 84, 90, 90, 106, 106, 107, 107, 118, 118, 127, 127, 146, 146, 148, 148, 166, 166, 176, 176, 202, 202], "A": [50, 50, 56, 56, 62, 62, 78, 78, 82, 82, 88, 88, 106, 106, 106, 106, 118, 118, 126, 126, 146, 146, 148, 148, 166, 166, 176, 176, 202, 202]}, "dispersion_cm-1": {"(ζ, 0, 0)": {"ζ = 0": [-24, -24, 0, 0, 0, 48, 48, 68, 68, 79, 79, 80, 85, 85, 87, 99, 110, 114, 120, 154, 154, 157, 159, 159, 167, 167, 183, 183, 196, 201], "ζ = 1/4*": [8, 28, 29, 48, 51, 56, 62, 66, 71, 78, 79, 83, 84, 84, 89, 102, 109, 116, 126, 150, 156, 156, 163, 163, 164, 165, 177, 181, 198, 201], "ζ = 1/2": [34, 34, 52, 52, 56, 56, 66, 66, 77, 77, 80, 80, 93, 93, 99, 99, 116, 116, 149, 149, 154, 154, 161, 161, 164, 164, 174, 174, 200, 200]}, "(ζ, ζ, 0)": {"ζ = 0": [-24, -24, 0, 0, 0, 48, 48, 68, 68, 79, 79, 80, 85, 85, 87, 99, 110, 114, 120, 154, 154, 157, 159, 159, 167, 167, 183, 183, 196, 201], "ζ = 1/4*": [28, 41, 49, 54, 55, 62, 64, 77, 80, 82, 83, 85, 85, 88, 89, 105, 108, 118, 122, 149, 152, 155, 160, 161, 163, 165, 171, 183, 200, 201], "ζ = 1/2": [48, 48, 49, 49, 65, 65, 77, 77, 84, 84, 90, 90, 106, 106, 107, 107, 118, 118, 127, 127, 146, 146, 148, 148, 166, 166, 176, 176, 202, 202]}, "(0, 0, ζ)": {"ζ = 0": [-24, -24, 0, 0, 0, 48, 48, 68, 68, 79, 79, 80, 85, 85, 87, 99, 110, 114, 120, 154, 154, 157, 159, 159, 167, 167, 183, 183, 196, 201], "ζ = 1/4*": [-26, -26, 18, 18, 31, 44, 44, 68, 68, 75, 79, 79, 85, 85, 88, 98, 99, 113, 129, 154, 154, 157, 159, 159, 167, 167, 183, 183, 196, 200], "ζ = 1/2": [-27, -27, 30, 30, 36, 36, 55, 63, 68, 68, 78, 78, 82, 85, 85, 95, 100, 113, 134, 154, 154, 158, 158, 158, 167, 167, 183, 183, 198, 198]}}, "density_of_states": {"bin_width_cm-1": 20, "percent_of_modes": [1, 5, 11, 15, 18, 10, 3, 14, 14, 4, 4], "percent_imaginary": 0.6}, "mean_frequency_cm-1": null, "zero_point_energy_meV_per_atom": null, "vibrational_entropy_J_per_K_mol_atoms": null, "isochoric_heat_capacity_J_per_K_mol_atoms": null}, "structure": {"origin_choice": 2, "cell": {"a": 4.684, "c": 10.472}, "sites": [["La", "2c", 0.25, 0.25, 0.2415], ["Pd", "2a", 0.75, 0.25, 0], ["Pd", "2c", 0.25, 0.25, 0.624], ["Sb", "2b", 0.75, 0.25, 0.5], ["Sb", "2c", 0.25, 0.25, 0.8728]], "relaxed_in": "r²SCAN", "starting_structure": "a calculated one from the Materials Project"}, "ground_state": {"method": "r²SCAN", "program": "our DFT code", "energy_above_hull_meV_per_atom": 0, "magnetic_order": "none"}, "notes_on_the_results": {"notes": ["There are imaginary modes at 2 of the 6 wavevectors that were calculated. The lowest calculated mode is 27i cm⁻¹ at Z. It has 54% of its kinetic energy on Pd and 40% on Sb, and moves the atoms mostly perpendicular to c. Pd moves furthest. So the crystal, as calculated, would distort at 0 K, unless zero-point motion prevents it. Heat can make such a structure stable, which harmonic phonons can't show.", "The sums over the modes don't count as values, since they need every mode to be real. With every imaginary mode, which is 0.6% of all, taken as a real one of the same size, the sums over the zone give a mean frequency of 111 cm⁻¹, a zero-point energy of 20.6 meV per atom, and at 298 K an entropy of 44.1 and a heat capacity of 24.2 J/(K·mol of atoms). The lowest gap in the spectrum runs from 184 to 196 cm⁻¹.", "The remaining notes are on the crystal's structure and ground state.", "Learned potentials relaxed some other structures of this formula and put them higher, and DFT didn't calculate them, so one may still be lower."]}, "run_times": {"this_property": ["Our DFT code, r²SCAN single point (10 atoms, 512 k-points): 43 s on 4 vCPUs (Intel Xeon).", "Our DFT code, r²SCAN single point, 45 runs: from 25 s (10 atoms, 1,152 k-points) to 8.9 min (20 atoms, 576 k-points) on 16 vCPUs, summing to 2.0 h.", "phonopy, phonon spectrum and thermal properties from given force constants (10 atoms): 2 s on 4 vCPUs (AMD EPYC).", "phonopy, phonon density of states from given force constants (10 atoms): 2 s on 4 vCPUs (AMD EPYC).", "phonopy, phonon dispersion from given force constants (10 atoms): 1 s on 4 vCPUs (AMD EPYC).", "Together these used 33 vCPU-hours."]}}